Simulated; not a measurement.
{"formula": "Ba2HfSe3S", "space_group": "Immm", "property": "Bader charges", "method": {"name": "r²SCAN+rVV10, with Bader's analysis of the density", "program": "our DFT code", "known_error": "In our tests on over 100 crystals, our DFT code's and VASP's mean charges of an element differed by 0.01 e in the median, and by about 0.3 e at most, in perchlorates, where our DFT code's match a calculation with all the electrons."}, "notes": ["Sites are numbered by element in the order of the structure's list, and are given only where an element's atoms differ by 0.05 e or more.", "A Bader charge is not an oxidation state: in a salt it's usually smaller, and in an alloy it also counts how the atoms share the space.", "Our own script averages the atoms' charges, and gives any maximum of the density on a bond between two like atoms of a non-metal or metalloid to those atoms.", "The values leave out spin–orbit coupling."], "caution": "The crystal's structure or ground state is in some doubt; see the notes after the results.", "structure": {"cell": {"a": 4.93, "b": 5.135, "c": 16.386}, "sites": [["Ba", "4i", 0, 0, 0.3592], ["Hf", "2a", 0, 0, 0], ["Se", "2d", 0.5, 0, 0.5], ["Se", "4i", 0, 0, 0.1641], ["S", "2b", 0, 0.5, 0.5]], "relaxed_in": "r²SCAN+rVV10", "starting_structure": "a calculated one from the Alexandria database"}, "values": {"mean_charges_e": {"Ba": 1.5, "Hf": 2.15, "Se": -1.29, "S": -1.29}, "charges_of_unlike_sites_e": {"Se1": -1.23, "Se2": -1.31}, "mean_basin_volumes_Å3": {"Ba": 28.2, "Hf": 12.3, "Se": 37.3, "S": 26.9}}, "ground_state": {"method": "r²SCAN+rVV10", "program": "our DFT code", "energy_above_hull_meV_per_atom": 24, "magnetic_order": "none"}, "notes_on_the_results": {"notes": ["The remaining notes are on the crystal's structure and ground state.", "At its size, the gap in r²SCAN+rVV10 is typically 20 to 40% too narrow, by our tests, and can be under half the real one."]}, "run_times": {"this_property": ["Our DFT code, r²SCAN+rVV10 single point with Bader charges (7 atoms, 192 k-points): 18 s on 4 vCPUs (AMD EPYC)."]}}